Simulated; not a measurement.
{"guest": "B", "face": "Al₃Ta(110)", "about": "B on the face and between the atoms under it. That bears on whether it gathers at the face of a growing film of Al3Ta, or is buried in it. The face was cut from the crystal with a = 3.85, c = 8.55 Å, with Al outermost.", "coverage": "1 B atom in the cell, or 1.4 on each nm²", "method": "Plane-wave PAW DFT in VASP 6.6.1, with its usual datasets at 450 eV. rev-vdW-DF2 made the structures, from the proposals of the learned potential PET-MAD. RPBE, BEEF-vdW and r²SCAN+rVV10 are single points on those, with all lengths scaled to each one's own lattice. The face is an ideal one, in a small cell with no other defect, and energies are electronic unless they say otherwise. The slab is Al42Ta12, 10.8 Å thick with its lowest 18 atoms held, in a cell of 0.70 nm² by 24.4 Å. Its k-mesh is 3×3 for structures and 4×4 shifted for energies, which are extrapolated from a Gaussian smearing of 0.2 eV, and have a dipole correction. The slab's runs have no spin, and each state was tested for a magnet from one start in rev-vdW-DF2. Against rev-vdW-DF2's, lengths are +0.9% in RPBE, +0.2% in BEEF-vdW, -0.5% in r²SCAN+rVV10. A depth is measured from the surface that a ball of radius 4 Å traces as it rolls over the film's nuclei. An atom is on the face where that is negative, shallow down to 2.15 Å, and deep from there to 5 Å.", "search": "PET-MAD relaxed 142 starts of the atom, on the face and under it, and found 12 minima that leave the other atoms on their sites. DFT relaxed the lowest few of each zone. A zone's state is the lowest that ended there. Any structure in which whole planes of the film had slid was set aside, even if lower, since these values are for the unfaulted film. PET-MAD then tried 25 bands between near minima, and 48 pushes of the atom. A top is the highest saddle that DFT converged on the lowest route that was found between two states, and was followed down on both sides. A route may begin at any site on the face whose depth is less than −0.8 Å, since moves along the face are taken to be easier. A lower state or route may exist, and a hop this near the face needn't have the bulk's barrier.", "known_errors": ["Our check against measurements, mostly quoted ones, had only lone atoms in pure metals, with no halogen and only two on a lattice site. It added the interstitials' zero-point energies. For the deepest H's energy against the enthalpy of solution in the bulk, in 14 cases (H), rev-vdW-DF2 was off by a mean 0.11 eV (24% of their mean size), and by 21% in the changes between them, which met our mark. The first figure is 42% in RPBE, 52% in BEEF-vdW and 23% in r²SCAN+rVV10. For the face's state against the deepest, beside the enthalpy of segregation, in 15 cases (C, S, Si and H), rev-vdW-DF2 was off by a mean 0.29 eV (23% of their mean size), and by 56% in the changes between them, which missed our mark. The first figure is 25% in RPBE, 25% in BEEF-vdW and 30% in r²SCAN+rVV10. Those on a lattice site were off by 0.70 eV (50%) and 0.75 eV (79%), against measurements that we had marked beforehand as weak.", "For the barriers against measured ones, most of which are of diffusion in the bulk and were set beside the inner hop's, in 15 cases (C, H, N and O), rev-vdW-DF2 was off by a mean 0.24 eV (18% of their mean size), and by 34% in the changes between them, which missed our mark. The first figure is 17% in RPBE, 19% in BEEF-vdW and 19% in r²SCAN+rVV10.", "In random samples, the differences between a case's states and tops moved by a mean 0.01 eV (1% of their mean size) and at most 0.10 eV, in 174 cases, with two more k-points each way in rev-vdW-DF2. Lone atoms' formation energies then moved by a mean 0.01 eV (1% of their mean size) and at most 0.14 eV, in 171 cases. The Bader charges' grid wasn't tested.", "Our DFT code, a second code with its own datasets, differed on the energies between states and tops by a mean 0.02 eV (1% of their mean size) and at most 0.14 eV, in 122 cases, and in r²SCAN+rVV10 by a mean 0.02 eV (1% of their mean size) and at most 0.15 eV, in 122 cases. It didn't repeat the formation energies.", "On lattice sites, a larger slab moved those differences in rev-vdW-DF2 by a mean 0.11 eV (13% of their mean size) and at most 0.53 eV, in 18 cases, and the formation energies by a mean 0.09 eV (5% of their mean size) and at most 0.59 eV, in 20 cases.", "Between the atoms, a larger slab moved those differences in rev-vdW-DF2 by a mean 0.08 eV (4% of their mean size) and at most 0.37 eV, in 9 cases, and the formation energies by a mean 0.05 eV (4% of their mean size) and at most 0.20 eV, in 9 cases.", "With three times the starts, on the same potential, 1 of 119 states and 1 of 15 tops were new or over 0.05 eV lower."], "states": {"on the face": {"formation_energy_eV": {"from": "BH3 less 3/2 H2, in the gas", "rev-vdW-DF2": 0.58, "RPBE": 0.8, "BEEF-vdW": 0.76, "r²SCAN+rVV10": 0.72, "range": "0.22 eV, 31% of their mean size", "signs": "agree"}, "in_rev-vdW-DF2": {"depth_Å": -0.87, "height_over_the_clean_face's_outermost_atoms_Å": 0.43, "nearest_neighbours_Å": {"Al": [2.16, 2.16, 2.18], "Ta": [2.16]}, "bader_charge_e": -2.02, "largest_move_of_a_film_atom_Å": 0.18, "strain_energy_of_the_film_without_its_guests_on_the_structures_mesh_eV": 0.28, "wavenumbers_cm-1": "357 486 493", "it_and_its_neighbours_Å": "B 0.00 0.00 0.43; Al -2.14 0.04 0.17; Al 2.14 0.04 0.17; Ta 0.00 -1.33 -1.28; Al 0.00 1.46 -1.20"}}, "shallow": {"formation_energy_eV": {"from": "BH3 less 3/2 H2, in the gas", "rev-vdW-DF2": -0.28, "RPBE": -0.02, "BEEF-vdW": -0.02, "r²SCAN+rVV10": -0.07, "range": "0.26 eV, of values near zero", "signs": "too near zero to tell"}, "energy_over_that_on_the_face_eV": {"rev-vdW-DF2": -0.85, "RPBE": -0.82, "BEEF-vdW": -0.78, "r²SCAN+rVV10": -0.79, "range": "0.07 eV, 9% of their mean size", "signs": "agree"}, "in_rev-vdW-DF2": {"depth_Å": 1.83, "height_over_the_clean_face's_outermost_atoms_Å": -2.44, "nearest_neighbours_Å": {"Al": [2.1, 2.17, 2.19, 2.19], "Ta": [2.12, 2.13]}, "bader_charge_e": -2.62, "largest_move_of_a_film_atom_Å": 0.41, "strain_energy_of_the_film_without_its_guests_on_the_structures_mesh_eV": 0.69, "wavenumbers_cm-1": "548 609 770", "it_and_its_neighbours_Å": "B 0.00 0.00 -2.44; Al 0.00 1.47 -3.94; Ta 0.00 -1.36 -4.07; Ta 0.00 1.56 -0.98; Al 0.00 -1.22 -0.65; Al -2.19 0.10 -2.59; Al 2.19 0.10 -2.59"}}, "deep": {"formation_energy_eV": {"from": "BH3 less 3/2 H2, in the gas", "rev-vdW-DF2": 0.18, "RPBE": 0.42, "BEEF-vdW": 0.43, "r²SCAN+rVV10": 0.42, "range": "0.25 eV, 69% of their mean size", "signs": "agree"}, "energy_over_that_on_the_face_eV": {"rev-vdW-DF2": -0.4, "RPBE": -0.38, "BEEF-vdW": -0.33, "r²SCAN+rVV10": -0.3, "range": "0.10 eV, 28% of their mean size", "signs": "agree"}, "in_rev-vdW-DF2": {"depth_Å": 4.6, "height_over_the_clean_face's_outermost_atoms_Å": -5.26, "nearest_neighbours_Å": {"Al": [2.03, 2.04, 2.19, 2.19], "Ta": [2.1, 2.11]}, "bader_charge_e": -2.82, "largest_move_of_a_film_atom_Å": 0.29, "strain_energy_of_the_film_without_its_guests_on_the_structures_mesh_eV": 0.73, "wavenumbers_cm-1": "540 755 787", "it_and_its_neighbours_Å": "B 0.00 0.00 -5.26; Al 0.00 -1.43 -3.81; Al 0.00 1.39 -6.75; Ta 0.00 1.46 -3.75; Ta 0.00 -1.51 -6.74; Al -2.19 -0.03 -5.28; Al 2.19 -0.03 -5.28"}}}, "barriers": {"rates": "By transition-state theory for one atom, at kT/h over the highest in free energy of the top and the two states, with no tunnelling or count of equivalent paths. Only that atom vibrates, harmonically and as in rev-vdW-DF2, with modes under 50 cm⁻¹ raised to that. At a top it has the two modes across its own motion.", "°C": [200, 300, 400], "from the face to the shallow state": {"route": "PET-MAD's route has 4 saddles, of which DFT tried the highest 4. DFT tried the tops of 2 routes.", "inward": {"barrier_eV": {"rev-vdW-DF2": 0.4, "RPBE": 0.51, "BEEF-vdW": 0.46, "r²SCAN+rVV10": 0.53, "range": "0.13 eV, 27% of their mean size"}, "rev-vdW-DF2_zero_point_change_to_the_top_eV": -0.02, "rev-vdW-DF2_prefactor_at_300_°C_per_s": "6.8e+12", "log10_rate_constant_per_s": {"rev-vdW-DF2": [8.7, 9.5, 10.0], "RPBE": [7.6, 8.5, 9.2], "BEEF-vdW": [8.1, 9.0, 9.6], "r²SCAN+rVV10": [7.4, 8.3, 9.0], "range": [1.3, 1.2, 1.0]}}, "outward": {"barrier_eV": {"rev-vdW-DF2": 1.26, "RPBE": 1.33, "BEEF-vdW": 1.24, "r²SCAN+rVV10": 1.32, "range": "0.09 eV, 7% of their mean size"}, "rev-vdW-DF2_zero_point_change_to_the_top_eV": -0.06, "rev-vdW-DF2_prefactor_at_300_°C_per_s": "1.2e+13", "log10_rate_constant_per_s": {"rev-vdW-DF2": [0.2, 2.5, 4.1], "RPBE": [-0.6, 1.8, 3.6], "BEEF-vdW": [0.4, 2.6, 4.2], "r²SCAN+rVV10": [-0.5, 1.9, 3.6], "range": [1.0, 0.8, 0.6]}}, "top_in_rev-vdW-DF2": {"depth_Å": 0.68, "height_over_the_clean_face's_outermost_atoms_Å": -0.95, "nearest_neighbours_Å": {"Al": [2.11, 2.13, 2.14, 2.16, 2.42], "Ta": [2.3]}, "bader_charge_e": -2.84, "largest_move_of_a_film_atom_Å": 0.86, "strain_energy_of_the_film_without_its_guests_on_the_structures_mesh_eV": 1.59, "wavenumbers_cm-1": "470 552", "it_and_its_neighbours_Å": "B 0.00 0.00 -0.95; Al -0.20 -1.07 -2.76; Al -0.57 -1.18 0.73; Al 2.08 0.49 -1.01; Al -0.14 1.89 0.09; Ta -2.25 0.40 -1.25; Al -0.12 1.75 -2.61"}, "minima_on_its_two_sides_in_rev-vdW-DF2": {"outer": {"is": "with one of the film's atoms moved by over 1.5 Å", "depth_Å": 0.13, "eV_against_the_top_on_the_structures_mesh": -0.34}, "inner": {"is": "shallow", "depth_Å": 1.73, "eV_against_the_top_on_the_structures_mesh": -0.87}}}, "from the shallow state to the deep state": {"route": "PET-MAD's route has 2 saddles, of which DFT tried the highest 2. DFT tried the tops of 2 routes.", "inward": {"barrier_eV": {"rev-vdW-DF2": 2.65, "RPBE": 2.64, "BEEF-vdW": 2.65, "r²SCAN+rVV10": 2.87, "range": "0.23 eV, 9% of their mean size"}, "rev-vdW-DF2_zero_point_change_to_the_top_eV": -0.04, "rev-vdW-DF2_prefactor_at_300_°C_per_s": "9.7e+12", "log10_rate_constant_per_s": {"rev-vdW-DF2": [-14.8, -9.9, -6.5], "RPBE": [-14.7, -9.8, -6.4], "BEEF-vdW": [-14.9, -10.0, -6.6], "r²SCAN+rVV10": [-17.2, -11.9, -8.2], "range": [2.5, 2.1, 1.8]}}, "outward": {"barrier_eV": {"rev-vdW-DF2": 2.19, "RPBE": 2.2, "BEEF-vdW": 2.2, "r²SCAN+rVV10": 2.38, "range": "0.19 eV, 8% of their mean size"}, "rev-vdW-DF2_zero_point_change_to_the_top_eV": -0.05, "rev-vdW-DF2_prefactor_at_300_°C_per_s": "1.1e+13", "log10_rate_constant_per_s": {"rev-vdW-DF2": [-9.9, -5.8, -3.0], "RPBE": [-9.9, -5.9, -3.0], "BEEF-vdW": [-10.0, -5.9, -3.1], "r²SCAN+rVV10": [-11.9, -7.5, -4.4], "range": [2.0, 1.7, 1.4]}}, "top_in_rev-vdW-DF2": {"depth_Å": 4.07, "height_over_the_clean_face's_outermost_atoms_Å": -4.75, "nearest_neighbours_Å": {"Al": [1.93, 2.01], "Ta": [2.17, 2.2]}, "bader_charge_e": -2.27, "largest_move_of_a_film_atom_Å": 0.63, "strain_energy_of_the_film_without_its_guests_on_the_structures_mesh_eV": 1.63, "wavenumbers_cm-1": "496 804", "it_and_its_neighbours_Å": "B 0.00 0.00 -4.75; Al -1.68 -0.60 -5.49; Al 1.43 1.02 -3.77; Ta 0.95 -1.78 -3.94; Ta 0.88 0.84 -6.58"}, "minima_on_its_two_sides_in_rev-vdW-DF2": {"outer": {"is": "deep", "depth_Å": 3.13, "eV_against_the_top_on_the_structures_mesh": -1.05}, "inner": {"is": "deep", "depth_Å": 4.58, "eV_against_the_top_on_the_structures_mesh": -2.15}}}}, "doubts": ["Some of these results are doubtful; see the notes after them."], "notes_on_the_results": {"doubts": ["The top before the shallow state may be too high, as another route couldn't be settled in DFT. Its proposed saddle didn't converge."]}, "run_times": ["rev-vdW-DF2 single points on a crystal at several volumes in VASP (4 atoms): 444 s on 16 vCPUs (AMD EPYC).", "RPBE single points on a crystal at several volumes in VASP (4 atoms): 73 s on 16 vCPUs (AMD EPYC).", "BEEF-vdW single points on a crystal at several volumes in VASP (4 atoms): 571 s on 16 vCPUs (AMD EPYC).", "r²SCAN+rVV10 single points on a crystal at several volumes in VASP (4 atoms): 232 s on 16 vCPUs (AMD EPYC).", "a search with the learned potential PET-MAD, 6 runs (54 to 55 atoms): 7 to 1,415 s each on 16 vCPUs (AMD EPYC, Intel Xeon).", "rev-vdW-DF2 relaxation of a slab in VASP, with the learned potential PET-MAD choosing the steps, 11 runs (54 to 55 atoms): 288 to 1,099 s each on 16 vCPUs (AMD EPYC).", "rev-vdW-DF2 single point on a slab in VASP, with Bader's charges by critic2, 7 runs (54 to 55 atoms): 353 to 520 s each on 16 vCPUs (AMD EPYC, Intel Xeon).", "RPBE, BEEF-vdW and r²SCAN+rVV10 single points on a slab in VASP, 6 runs (54 to 55 atoms): 1,260 to 1,654 s each on 16 vCPUs (AMD EPYC, Intel Xeon).", "rev-vdW-DF2 test for spin in VASP (54 atoms): 876 s on 16 vCPUs (AMD EPYC).", "rev-vdW-DF2 test for spin, force constants of a guest, and single point without it in VASP, 5 runs (55 atoms): 1,190 to 1,649 s each on 16 vCPUs (AMD EPYC, Intel Xeon).", "rev-vdW-DF2 search for a saddle in VASP, with the learned potential PET-MAD choosing the steps, 8 runs (55 atoms): 679 to 1,356 s each on 16 vCPUs (AMD EPYC, Intel Xeon).", "rev-vdW-DF2 relaxations from a saddle's two sides in VASP, with the learned potential PET-MAD choosing the steps, 2 runs (55 atoms): 1,287 to 3,781 s each on 16 vCPUs (AMD EPYC).", "rev-vdW-DF2 relaxation of a molecule, and its single points in four functionals, in VASP, 2 runs (2 to 4 atoms): 132 to 462 s each on 16 vCPUs (AMD EPYC)."]}